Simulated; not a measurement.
{"formula": "Sr6HoSc(BO3)6", "space_group": "R-3", "property": "lattice thermal conductivity", "of": {"temperature_K": 300}, "method": {"name": "the phonons' Boltzmann equation with three-phonon, four-phonon and isotope scattering, and wave-like tunnelling between branches, on forces from r²SCAN", "program": "Our DFT code, phono3py 4.13 and FourPhonon 1.3, with our own scripts for the force constants", "known_error": "In our test of r²SCAN near 300 K on 44 crystals that are bonded in three dimensions, it lay typically 13% above single crystals' measured values and 50% above polycrystals', and one in ten was off by a factor of 2."}, "notes": ["Ho and Sc are ordered here on sites with like surroundings, over which a real sample may mix them at random. The conductivity is the ordered model's. Scattering by disorder is left out, so the disordered alloy's may be several times lower, above all where it mixes unlike masses.", "The conductivity is a mean over directions, for the perfect lattice as it is at 0 K, whether or not that survives to this temperature.", "The force constants were fitted to the forces in 48 randomly displaced supercells, with Born charges found by perturbation theory in our DFT code with r²SCAN.", "The strongest bonds set the cubic forces' share, which says little of a loosely held atom.", "The carriers' medians are weighted by the heat that each mode carries, and that of the free path needn't be the product of the other two. These medians follow whichever modes still carry the heat, so more scattering can raise them.", "Branches are counted from the lowest at each wavevector.", "The phonons' mesh has 135 wavevectors, and a listed mode's share of the heat is that of all its equivalent wavevectors together. The modes nearest Γ also stand for the longer waves that the mesh misses, so their shares, and those of the lowest frequencies, depend on the mesh.", "Tunnelling between branches is in the conductivity, and is left out of the shares of the heat and of the medians.", "The 4f levels of Ho, which scatter phonons and hold heat in a real crystal, are left out.", "An element's sites are numbered in the order in which the structure lists them.", "Wavevectors q are in the reciprocal axes of the conventional cell.", "Our tests of these vibrations against measurement had no crystal with a partly filled 4f shell in the core.", "The remaining notes are on the crystal's structure and ground state.", "Ho is calculated as trivalent, with its 4f electrons held in the core, so their moment and levels are left out. Its PAW file is pslibrary's, regenerated with an added f projector that was set by agreement with VASP.", "The gap in r²SCAN is usually too narrow, but the 4f levels that are left out, above all Pr's and Tb's, can really lie inside a wide gap, and make the real one narrower still."], "values": {"conductivity_W_per_m_K": 1.6, "conductivity_by_axis_W_per_m_K": {"a": 1.6, "b": 1.6, "c": 1.8}, "isotopically_pure_conductivity_W_per_m_K": 1.6, "conductivity_in_100_nm_grains_W_per_m_K": 1.4, "conductivity_by_axis_within_one_100_nm_grain_W_per_m_K": {"a": 1.3, "b": 1.3, "c": 1.5}, "frequency_below_which_heat_is_carried_in_100_nm_grains_cm-1": {"50%": 53, "90%": 208}, "percent_of_heat_by_the_lowest_three_branches_in_100_nm_grains": 74, "lattice_thermal_diffusivity_mm2_per_s": 0.72, "isochoric_heat_capacity_MJ_per_m3_K": 2.26, "heat_carriers": {"median_free_path_nm": 17, "median_speed_km_per_s": 2.8, "median_lifetime_ps": 4.5, "percent_of_heat_capacity_that_carries_half_the_heat": 0.54}, "frequency_below_which_heat_is_carried_cm-1": {"50%": 51, "90%": 175}, "percent_of_heat_by_frequency_cm-1": {"0 to 50": 48, "50 to 100": 35, "100 to 150": 6, "150 to 200": 3, "200 to 250": 3, "250 to 300": 2, "over 300": 4}, "percent_of_heat_by_branch": {"1": 31, "2": 33, "3": 15, "4": 1, "5": 1, "6": 1, "7 to 96": 19}, "modes_that_carry_the_most_heat": [{"branch": 1, "at": "q = (1/3, 0, 0)", "equivalent_wavevectors": 6, "frequency_cm-1": 29, "speed_km_per_s": 2.8, "lifetime_ps": 13, "percent_of_heat": 7.8}, {"branch": 2, "at": "q = (1/3, 0, 0)", "equivalent_wavevectors": 6, "frequency_cm-1": 35, "speed_km_per_s": 3.2, "lifetime_ps": 8.8, "percent_of_heat": 7.0}, {"branch": 3, "at": "q = (1/3, 0, 0)", "equivalent_wavevectors": 6, "frequency_cm-1": 53, "speed_km_per_s": 4.6, "lifetime_ps": 4.0, "percent_of_heat": 6.4}, {"branch": 2, "at": "q = (0, 1/3, 1/5)", "equivalent_wavevectors": 6, "frequency_cm-1": 40, "speed_km_per_s": 2.9, "lifetime_ps": 11, "percent_of_heat": 5.9}, {"branch": 1, "at": "q = (0, 1/3, 1/5)", "equivalent_wavevectors": 6, "frequency_cm-1": 37, "speed_km_per_s": 2.9, "lifetime_ps": 10, "percent_of_heat": 5.3}, {"branch": 2, "at": "q = (1/3, 0, 1/5)", "equivalent_wavevectors": 6, "frequency_cm-1": 41, "speed_km_per_s": 3.0, "lifetime_ps": 9.3, "percent_of_heat": 4.9}, {"branch": 3, "at": "q = (0, 0, 1/5)", "equivalent_wavevectors": 2, "frequency_cm-1": 44, "speed_km_per_s": 5.6, "lifetime_ps": 6.4, "percent_of_heat": 3.4}, {"branch": 1, "at": "q = (0, 0, 1/5)", "equivalent_wavevectors": 2, "frequency_cm-1": 23, "speed_km_per_s": 3.1, "lifetime_ps": 20, "percent_of_heat": 3.4}], "heat_capacity_weighted_anharmonic_linewidth_percent_of_frequency": 3.2, "cubic_forces_at_classical_thermal_displacements_percent_of_harmonic": 13, "four_phonon_percent_of_heat_carrying_phonons_scattering": 13, "tunnelling_percent_of_conductivity": 25}, "structure": {"cell": {"a": 12.239, "c": 9.258}, "sites": [["Sr", "18f", 0.0425, 0.4698, 0.3092], ["Ho", "3a", 0, 0, 0], ["Sc", "3b", 0, 0, 0.5], ["B", "18f", 0.0574, 0.1965, 0.2379], ["O", "18f", 0.003, 0.2631, 0.1893], ["O", "18f", 0.0375, 0.8744, 0.1462], ["O", "18f", 0.0499, 0.164, 0.3825]], "relaxed_in": "r²SCAN", "starting_structure": "a calculated one from the Open Quantum Materials Database"}, "ground_state": {"method": "r²SCAN", "program": "our DFT code", "energy_above_hull_meV_per_atom": 0, "magnetic_order_without_4f_moments": "none"}, "notes_on_the_results": {"notes": ["The conductivity would be 12% higher without four-phonon scattering, and unchanged in the relaxation-time approximation.", "Our own correction for the longest sound waves, which phono3py's mesh samples poorly, gives 16% of the conductivity.", "The grains' walls are taken to scatter every phonon. The conductivity in grains includes 0.40 W/(m K) of tunnelling, which was calculated again with the walls' scattering added to the modes' widths. The values by axis within one grain include tunnelling.", "Tunnelling isn't calculated again for the mean values without four-phonon scattering and with one isotope of each element, but is held at 0.40 W/(m K).", "By the fitted force constants, the lowest optical mode at Γ is 88 cm⁻¹, moving the atoms mostly perpendicular to c, with 76% of its kinetic energy on Sr and 22% on O (15% on O1); and the lowest mode of the waves that double the cell, at q = (1/2, 0, 1/2), is 63 cm⁻¹, with 70% of its kinetic energy on Sr and 20% on O (11% on O3). A mode can be low because its atoms are heavy, so these shares needn't show which atom is held most loosely.", "A separate calculation of its harmonic spectrum, by frozen waves, found no imaginary mode at its own wavevectors."]}, "run_times": {"this_property": ["Drawing of randomly displaced supercells: 3 s on 4 vCPUs (AMD EPYC).", "Our DFT code, r²SCAN single point, 50 runs: from 9 s (128 atoms, 2 k-points) to 52 s (160 atoms, 2×2×2 k-mesh) on 16 vCPUs (AMD EPYC), summing to 17 min.", "Our DFT code, r²SCAN single point, 2 runs (96 atoms, 2 k-points): 22 to 25 s each on 4 vCPUs (AMD EPYC).", "Our DFT code, r²SCAN DFPT permittivity and Born charges with their ground state (32 atoms, 3×3×3 k-mesh): 2.0 min on 16 vCPUs (AMD EPYC).", "phono3py and FourPhonon, phonon Boltzmann transport with three-phonon scattering and randomly sampled four-phonon processes, after a fit of force constants to given forces (32 atoms, 135 three-phonon q-points): 8.0 min on 16 vCPUs (AMD EPYC).", "Together these used 7.1 vCPU-hours."]}}